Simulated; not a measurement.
{"formula": "Cs2RbVOF5", "space_group": "I4mm", "property": "effective masses", "method": {"name": "r²SCAN+U without spin–orbit coupling or phonons, as the bare bands' conductivity masses, averaged over each edge's carriers at 300 K", "program": "The DFT code and BoltzTraP2 26.3.1"}, "notes": ["A carrier's mass is the harmonic mean over directions.", "The distance to the next band is the least at one k-point, among the states within 0.1 eV of the edge.", "A density-of-states mass is that of one band with both spins which would hold as many carriers.", "The moments are held in their order, which a real crystal may have lost at 300 K. Another order, even of nearly the same energy, can halve or double a heavy mass.", "Values are capped at 50 mₑ. A heavier mass is only rough, and the interpolation's noise can make it far too light.", "These masses can depend strongly on the U, and with the same U two codes differed by a quarter in one of our tests. Real carriers in such a crystal may hop as small polarons, which are left out.", "Coordinates of k are in the reciprocal axes of the conventional cell.", "The remaining notes are on the crystal's structure and ground state.", "In our tests on five chlorides and bromides, the gap in r²SCAN with a U was up to 1.5 eV too narrow. We have tested no fluoride, whose gap may be several eV too narrow.", "r²SCAN+U can choose the wrong magnetic order, or give one to a crystal that really has none.", "A U can give moments to a compound with one d electron that really has none, as it does the metal SrVO₃, and VO₂, whose ions really pair."], "caution": "Some of these results are doubtful; see the notes after them.", "structure": {"cell": {"a": 6.515, "c": 9.13}, "sites": [["Cs", "4b", 0, 0.5, 0], ["Rb", "2a", 0, 0, 0.2497], ["V", "2a", 0, 0, 0.7626], ["O", "2a", 0, 0, 0.9427], ["F", "2a", 0, 0, 0.541], ["F", "8c", 0.2097, 0.2097, 0.7395]], "relaxed_in": "r²SCAN+U (U = 1 eV on V)", "starting_structure": "a calculated one from the Open Quantum Materials Database"}, "values": {"electron_mass_mₑ": 9.3, "electron_masses_by_direction_mₑ": {"in the ab plane": 9.2, "along c": 9.6}, "electron_density_of_states_mass_mₑ": 6.2, "effective_density_of_conduction_states_at_300_K_per_cm3": 3.9e+20, "conduction_bottom_at": "zone-boundary point k = (0.5, 0.5, 0)", "distance_to_the_next_conduction_band_of_its_spin_eV": 0.0, "distance_to_the_conduction_bottom_of_the_other_spin_eV": 0.77, "hole_mass_mₑ": "over 50", "hole_masses_by_direction_mₑ": {"in the ab plane": 39, "along c": "over 50"}, "hole_density_of_states_mass_mₑ": 19, "effective_density_of_valence_states_at_300_K_per_cm3": 2.1e+21, "valence_top_at": "zone-boundary point k = (0.5, 0.5, 0)", "distance_to_the_next_valence_band_of_its_spin_eV": 2.28, "distance_to_the_valence_top_of_the_other_spin_eV": 2.44}, "ground_state": {"method": "r²SCAN+U", "program": "dft", "energy_above_hull_meV_per_atom": 0, "magnetic_order": "ferromagnetic", "kind_of_order_is_decided_in_this_method": false}, "notes_on_the_results": {"notes": ["Holes, whose edge lies at the zone-boundary point k = (0.5, 0.5, 0): 38.8 mₑ in the ab plane and 180 along c, with a harmonic mean of 53. Their density-of-states mass, that of one band with both spins which would hold as many carriers as all their valleys do, is 19.2 mₑ. At the edge's own wavevector, the next band of its spin lies 2.40 eV lower. Among the states within 0.1 eV of the edge, that vertical distance falls to about 2.28 eV. The other spin's edge lies about 2.44 eV lower.", "The gap of these bands, 2.33 eV, is well under HSE06's, 4.16, but HSE06 can overstate the gaps of such compounds, so either may be the nearer.", "The remaining notes are on the crystal's structure and ground state.", "The magnetic order is undecided, since the lowest states are too close to rank with confidence.", "The gap depends on the order: in r²SCAN+U and on the same k-points, another state, with opposed spins and no net moment, has a gap that is 0.08 eV wider."], "on_the_method": {"known_error": "We have no test on magnets or on bands as narrow as its electrons' and holes', whose masses depend strongly on the functional and the U, and whose real carriers often hop as small polarons."}}, "run_times": {"this_property": ["r²SCAN+U single point with band energies, 4 runs (10 atoms, 192 k-points, spin-polarised): from 7 s (bands at 40 k-points) to 82 s (bands at 320 k-points) on 16 vCPUs, summing to 3.0 min.", "r²SCAN+U single point with band energies (10 atoms, 192 k-points, bands at 1 k-point, spin-polarised): 28 s on 4 vCPUs (Intel Xeon).", "BoltzTraP2, band interpolation and Boltzmann transport (10 atoms, 3 bands, 91 irreducible k-points): 7 s on 4 vCPUs (Intel Xeon).", "Together these used 50 vCPU-minutes."]}}